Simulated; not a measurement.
{"formula": "Mg6AgIn2", "space_group": "P-62m", "property": "plasma frequency and Fermi velocity", "method": {"name": "r²SCAN", "program": "The DFT code and BoltzTraP2 26.3.1", "known_error": "In our tests on 28 metals, its plasma frequencies missed the measured ones by 13% in the median and were mostly too high, most of all in the magnets Fe and FeSn, at 1.7 and 2.6 times the measured."}, "notes": ["BoltzTraP2 interpolated the bands from 600 irreducible k-points. The sums over the Fermi surface are at 300 K, without spin–orbit coupling. The plasma frequency is Drude's, unscreened. All electrons are taken to have one mean free path λ, which isn't calculated. Correlations that make electrons heavier are left out."], "values": {"plasma_frequency_eV": 5.32, "rms_fermi_velocity_1e5_m_per_s": 8.17, "resistivity_times_mean_free_path_1e-16_ohm_m2": 15.4, "lowest_plasma_frequency_eV": 4.75, "highest_plasma_frequency_eV": 6.3, "resistivity_times_mean_free_path_along_best_axis_1e-16_ohm_m2": 12.2, "resistivity_times_mean_free_path_along_worst_axis_1e-16_ohm_m2": 17.7}, "structure": {"cell": {"a": 8.14, "c": 3.386}, "sites": [["Mg", "3f", 0.3684, 0, 0], ["Mg", "3g", 0.7278, 0, 0.5], ["Ag", "1a", 0, 0, 0], ["In", "2d", "1/3", "2/3", 0.5]], "relaxed_in": "r²SCAN", "starting_structure": "a calculated one from the Alexandria database"}, "ground_state": {"method": "r²SCAN", "program": "dft", "energy_above_hull_meV_per_atom": 0, "magnetic_order": "none"}, "notes_on_the_results": {"notes": ["The plasma frequency is 4.75 eV in the ab plane and 6.30 along c, with a root mean square of 5.32. On their own k-mesh, these sums have 0.35 states per eV and atom at the Fermi level.", "The resistivity times λ is 17.7 × 10⁻¹⁶ Ω m² in the ab plane and 12.2 along c, with a harmonic mean of 15.4."]}, "run_times": {"this_property": ["r²SCAN single point with band energies, 2 runs (9 atoms, 300 k-points): 19 s (bands at 56 k-points) and 23 s (bands at 100 k-points) on 4 vCPUs (AMD EPYC).", "r²SCAN single point with band energies, 5 runs (9 atoms, 300 k-points): from 7 s (bands at 266 k-points) to 20 s (bands at 600 k-points) on 16 vCPUs (AMD EPYC), summing to 78 s.", "BoltzTraP2, band interpolation and Boltzmann transport, 4 runs (9 atoms, 7 bands): from 10 s (100 irreducible k-points) to 15 s (600 irreducible k-points) on 4 vCPUs (AMD EPYC), summing to 50 s.", "Together these used 27 vCPU-minutes."]}}